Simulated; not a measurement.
{"formula": "Na2BiInSe4", "space_group": "P2/m", "property": "spin–orbit splittings at the band edges", "method": {"name": "r²SCAN with spin–orbit coupling", "program": "dft", "known_error": "In our tests on 11 semiconductors with no atom heavier than tellurium, r²SCAN's split-off energies were typically 5% under the measured ones (in Carrier and Wei, arXiv:cond-mat/0403409), while its gaps are usually too narrow, and its spin splittings have had only one test against measurement (Sakano et al., arXiv:1205.3005)."}, "notes": ["The bands, and so the gap, were made self-consistent with spin–orbit coupling, with no atom moved.", "The crystal has an inversion, which with time reversal keeps every level twofold, so no band's spins are split.", "Coordinates of k are in the reciprocal axes of the conventional cell."], "caution": "The crystal's structure or ground state is in some doubt; see the notes after the results.", "values": {"r²SCAN_gap_without_the_coupling_eV": 1.03, "r²SCAN_gap_with_the_coupling_eV": 1.0, "valence_top_at": "near k = (0.5, 0.14, 0)", "conduction_bottom_at": "Γ", "valence_spin_splitting_meV": 0, "valence_spin_splitting_coefficient_α_eV_Å": 0, "conduction_spin_splitting_meV": 0, "conduction_spin_splitting_coefficient_α_eV_Å": 0}, "structure": {"cell": {"a": 7.085, "b": 4.074, "c": 7.342, "beta": 108.65}, "sites": [["Na", "1a", 0, 0, 0], ["Na", "1e", 0.5, 0.5, 0], ["Bi", "1f", 0, 0.5, 0.5], ["In", "1g", 0.5, 0, 0.5], ["Se", "2m", 0.2595, 0, 0.737], ["Se", "2n", 0.2709, 0.5, 0.2724]], "relaxed_in": "r²SCAN+rVV10", "starting_structure": "a calculated one from the Alexandria database"}, "ground_state": {"method": "r²SCAN+rVV10", "program": "dft", "energy_above_hull_meV_per_atom": 14, "magnetic_order": "none"}, "notes_on_the_results": {"notes": ["Without the coupling, neither edge is a threefold level that lies clear of the other bands, so no split-off energy is given.", "The remaining notes are on the crystal's structure and ground state.", "Spin–orbit coupling narrows the gap in r²SCAN+rVV10 little, if at all. In our tests on such compounds of Pb, Bi or Po, that gap was typically 20 to 30% narrower than HSE06's, which may itself be too wide."]}, "run_times": {"this_property": ["r²SCAN single point, 2 runs (8 atoms): 8 s (50 k-points) and 57 s (200 k-points) on 4 vCPUs (Intel Xeon).", "r²SCAN single point with band energies, 3 runs (8 atoms, 50 k-points): from 7 s (bands at 15 k-points) to 23 s (bands at 115 k-points) on 4 vCPUs (Intel Xeon), summing to 39 s.", "r²SCAN+SOC single point with band energies (8 atoms, 50 k-points, with a search for the band edges over many further k-points): 14 s on 16 vCPUs (Intel Xeon).", "Together these used 11 vCPU-minutes."]}}